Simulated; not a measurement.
{"formula": "Cu2SiSe3", "space_group": "Cmc2_1", "property": "surface energy and band edges", "of": {"face": "(1 1 0)", "termination": "CuSiSe2, with Cu2Se2 at 1.94 Å beneath it as cut"}, "method": {"name": "r²SCAN on a slab, with HSE06 for the band edges that are marked so", "program": "dft", "known_error": "In our tests on ten faces, ionisation energies were on average 0.4 eV off in HSE06 and 0.8 in r²SCAN, and up to 1.1 and 1.7 too low (MgO), and seven faces' affinities 0.3 and 0.4 eV off on average, and up to 0.9 and 1.2; the surface energy is untested."}, "notes": ["The cut breaks 4.7 Cu–Se (2.42 Å) and 4.7 Si–Se (2.36 Å) bonds per nm², for the two new faces together.", "The slab is bare and stoichiometric. A learned potential (PET-OMat) chose its cut and starting positions, from which r²SCAN relaxed it, with its middle held. A reconstruction may have been missed.", "The remaining notes are on the crystal's structure and ground state.", "r²SCAN puts Cu's and Ag's filled d levels too high, so such a compound's gap is typically 0.6 to 1.1 eV too narrow, and can close."], "structure": {"cell": {"a": 11.557, "b": 6.717, "c": 6.399}, "sites": [["Cu", "8b", 0.1627, 0.1639, 0], ["Si", "4a", 0, 0.3303, 0.4717], ["Se", "4a", 0, 0.3391, 0.8485], ["Se", "8b", 0.1639, 0.1739, 0.3731]], "relaxed_in": "r²SCAN", "starting_structure": "a calculated one from the Open Quantum Materials Database", "slab": {"atoms": 36, "thickness_A": 17.4, "surface_cell": {"a": 6.4, "b": 6.68, "gamma": 90.0}}}, "values": {"surface_energy_J_per_m2": 0.33, "ionisation_energy_eV": 5.05, "electron_affinity_eV": 4.15, "ionisation_energy_hse06_eV": 5.63, "electron_affinity_hse06_eV": 3.93, "gap_at_face_eV": 0.91, "tensile_surface_stress_averaged_over_directions_N_per_m": 0.2, "outer_atoms_move_out_from_slab_middle_A": {"Cu": -0.64, "Si": -0.69, "Se": 0.14}}, "ground_state": {"method": "r²SCAN", "program": "dft", "energy_above_hull_meV_per_atom": 24, "magnetic_order": "none"}, "run_times": {"this_property": ["The learned potential PET-OMat, first guess at the structure, which DFT may not use (12 atoms): 14 s on 4 vCPUs (AMD EPYC).", "The learned potential PET-OMat, screening and relaxations of candidate slabs, 3 runs (at most 128 atoms): from 37 s (1 face) to 5.9 min (12 faces) on 16 vCPUs (AMD EPYC), summing to 7.2 min.", "r²SCAN relaxation in a fixed cell, 6 runs (cell with vacuum): from 16 s (24 atoms, 16 k-points, 6 steps) to 2.0 min (72 atoms, 8 k-points, 6 steps) on 16 vCPUs, summing to 6.0 min.", "r²SCAN single point, 7 runs: from 13 s (24 atoms, 9 k-points, cell with vacuum) to 31 s (48 atoms, 6 k-points, cell with vacuum) on 4 vCPUs (AMD EPYC), summing to 2.6 min.", "r²SCAN single point, 5 runs (cell with vacuum): from 24 s (24 atoms, 25 k-points) to 71 s (72 atoms, 15 k-points) on 16 vCPUs (Intel Xeon), summing to 4.2 min.", "r²SCAN single point with band energies, 3 runs (cell with vacuum): from 62 s to 1.9 min (both of those: 36 atoms, 25 k-points, bands at 16 k-points) on 16 vCPUs, summing to 4.3 min.", "r²SCAN single point with band energies, 2 runs (12 atoms, bands at 1 k-point): 8 s (64 k-points) and 11 s (105 k-points) on 4 vCPUs (AMD EPYC).", "HSE06 single point with band energies (12 atoms, 64 k-points, bands at 3 k-points): 53 s on 16 vCPUs (AMD EPYC).", "HSE06 single point, 3 runs (cell with vacuum): from 63 s (24 atoms, 9 k-points) to 4.8 min (48 atoms, 6 k-points) on 16 vCPUs (Intel Xeon), summing to 7.4 min.", "Together these used 8.2 vCPU-hours.", "These runs were for 3 cuts of its faces together."]}}